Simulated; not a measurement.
{"formula": "SrMg3SiN4", "space_group": "I4_1/a", "property": "the gap in a hybrid made for molecules, with unscreened exchange at long range", "method": {"name": "a long-range corrected hybrid, starting from the crystal as relaxed in r²SCAN", "program": "dft", "settings": {"hybrid": "CAM-B3LYP"}, "run_in": "CAM-B3LYP", "as_run": ["The DFT code calculated the crystal as relaxed in r²SCAN, with no atom moved, in CAM-B3LYP, which has 19% exact exchange at short range and 65% at long range, with parameters fitted to molecules."], "in_general": "CAM-B3LYP (Yanai et al., 2004) and LC-ωPBE (Vydrov and Scuseria, 2006) lack a crystal's screening. Spin–orbit coupling and zero-point motion are left out. Allowing for those, in our tests CAM-B3LYP's gaps were 1 to 3 eV too wide in semiconductors and main-group oxides, and LC-ωPBE's 4 to 5, reaching 5 and 7 with partly filled d shells. CAM-B3LYP was within about 1 eV in alkali halides and alkaline-earth fluorides. The DFT code gives the levels and the moments. Our own scripts find the band edges, taking levels between the k-mesh's points from a like hybrid of shorter range."}, "notes": ["The DFT code calculated the crystal as relaxed in r²SCAN, with no atom moved, in CAM-B3LYP, which has 19% exact exchange at short range and 65% at long range, with parameters fitted to molecules."], "values": {"band_gap_by_CAM-B3LYP_in_eV": 6.93}, "structure": {"origin_choice": 2, "cell": {"a": 11.519, "c": 13.543}, "sites": [["Sr", "16f", 0.2393, 0.0113, 0.3248], ["Mg", "16f", 0.0032, 0.3898, 0.8204], ["Mg", "16f", 0.0213, 0.4104, 0.5604], ["Mg", "16f", 0.0264, 0.4044, 0.0621], ["Si", "16f", 0.0358, 0.427, 0.3064], ["N", "16f", 0.0436, 0.096, 0.4171], ["N", "16f", 0.0531, 0.0767, 0.2001], ["N", "16f", 0.0804, 0.0749, 0.6856], ["N", "16f", 0.0934, 0.086, 0.9485]], "relaxed_in": "r²SCAN", "starting_structure": "a measured one from the Crystallography Open Database"}, "notes_on_the_results": {"notes": ["Band gap (CAM-B3LYP): 6.93 eV, indirect, from a point near k = (0, 0, 0.83) to Γ. The least direct gap is 7.30 eV, at a point near k = (0, 0, 0.17). r²SCAN's own gap is 3.16 eV, and its least direct gap is 3.49 eV. Here k is in the reciprocal axes of the conventional cell."]}, "run_times": {"this_calculation": ["CAM-B3LYP single point (72 atoms, 2×2×2 k-mesh): 1.8 min on 32 vCPUs (AMD EPYC).", "The DFT code, double-range-separated hybrid single point with band energies (72 atoms, 2×2×2 k-mesh, bands at 3 k-points): 2.8 min on 32 vCPUs (AMD EPYC).", "Together these used 2.5 vCPU-hours."]}}